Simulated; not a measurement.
{"formula": "EuHgBr2", "space_group": "R-3m", "property": "refractive index and optical absorption", "method": {"name": "r²SCAN+rVV10 by independent particles, moved to HSE06's gap, without excitons, local fields, phonons or spin–orbit coupling", "program": "dft", "known_error": "We have no test on magnets, and in our tests on 54 other crystals with direct gaps over 1.2 eV, it missed the refractive index measured below the gap by 3% on average."}, "notes": ["Spin–orbit coupling, which is left out, narrows the band gap by an estimated 0.24 eV, and may move the onsets by as much.", "The onsets share the error of HSE06's gap. In our tests on three rock-salt chalcogenides of divalent europium, HSE06's gap was 1 to 1.5 eV narrower than the measured one, and we have no test on its other compounds.", "Coordinates of k are in the reciprocal axes of the conventional cell.", "The remaining notes are on the crystal's structure and ground state.", "r²SCAN can make the volume of a compound of divalent Eu 5% too small.", "r²SCAN puts europium's filled 4f states too high, so the real gap may be much wider than r²SCAN's.", "With spin–orbit coupling a gap in r²SCAN+rVV10 is usually too narrow, so it needn't be nearer the real one than the gap without.", "r²SCAN+rVV10 can choose the wrong magnetic order, or give one to a crystal that really has none."], "caution": "Some of these results are doubtful; see the notes after them.", "structure": {"cell": {"a": 4.382, "c": 26.883}, "sites": [["Eu", "3a", 0, 0, 0], ["Hg", "3b", 0, 0, 0.5], ["Br", "6c", 0, 0, 0.273]], "relaxed_in": "r²SCAN+rVV10", "starting_structure": "a calculated one from the Alexandria database"}, "values": {"refractive_index_at_long_wavelengths": 1.87, "electronic_permittivity": 3.49, "refractive_index_at_589_nm": 1.93, "refractive_index_at_589_nm_by_polarisation": {"across c": 1.96, "along c": 1.88}, "birefringence_at_long_wavelengths": 0.056, "birefringence_at_589_nm": 0.084, "abbe_number": 15, "onset_of_direct_absorption_at_1_per_μm_eV": 3.15, "onset_above_band_gap_eV": 0.0, "onset_of_direct_absorption_at_10_per_μm_eV": 3.21, "direct_absorption_at_589_nm_per_μm": 0, "efficiency_of_an_ideal_solar_cell_0.5_μm_thick_by_direct_absorption_percent": 3.1}, "ground_state": {"method": "r²SCAN+rVV10", "program": "dft", "energy_above_hull_meV_per_atom": 154, "magnetic_order": "ferromagnetic", "kind_of_order_is_decided_in_this_method": false}, "notes_on_the_results": {"notes": ["Every transition is moved up by 1.95 eV, which makes the least direct gap 3.15 eV, as in HSE06. That is also its band gap.", "The transition across r²SCAN+rVV10's least direct gap, at the zone-boundary point k = (0.5, 0, 0.5), is weak: its Kane energy 2|p|²/m is 0.20 eV, as a mean over polarisations (0.30 across c and 0.00 along c). The first transition at that point whose mean Kane energy is 1 eV or more lies 2.68 eV higher. But absorption is strong just above that gap, so the transition across the least direct gap doesn't describe the edge.", "The polarisations' onsets lie close together: their spread, from where one reaches 1 per μm to where all do, is 0.06 eV.", "Up to 10 eV, the mean ε₂, smoothed by 0.1 eV, has peaks of 1.2 at 3.3 eV, 0.41 at 5.3 eV, 4.2 at 6.3 eV and 5.2 at 7.7 eV.", "Sunlight (AM1.5G) offers 1.2 mA/cm² above the band gap of 3.15 eV, of which a film 500 nm thick on a mirror, with no reflection at its front, absorbs 1.2. With only the radiative loss of a perfect absorber with that gap, a film's efficiency would be 3.1%. That is as uncertain as the absorption near the edge.", "The shift exceeds the gap that it corrects, so the strength of the absorption near the edge is uncertain. Where that absorption is strong, the index is uncertain too, even at long wavelengths. In a magnet one shift for all transitions is crude, and those within an ion's own shell, which colour many such crystals, are missing. If p, d or f levels of Hg form a band edge, spin–orbit coupling mixes them, which can brighten a weak or forbidden transition, though not one that parity forbids. r²SCAN+rVV10 misplaces the f levels of Eu, so the transitions from or to them are unreliable.", "The remaining notes are on the crystal's structure and ground state.", "The crystal's strongest bonds, judged by their lengths, formed layers before its relaxation, and now form a three-dimensional network.", "The magnetic order is undecided, since the lowest states are too close to rank with confidence."]}, "run_times": {"this_property": ["HSE06 single point with band energies (4 atoms, 50 k-points, bands at 4 k-points, spin-polarised): 24 s on 16 vCPUs (Intel Xeon).", "r²SCAN+rVV10 single point with independent-particle optics (4 atoms, 338 k-points, 169-point k-mesh for the optics, 67 bands, k·p interpolation between the k-points, spin-polarised): 51 s on 4 vCPUs (Intel Xeon).", "r²SCAN+rVV10 single point with independent-particle optics (4 atoms, 338 k-points, 1 k-point for the optics, 20 empty bands, spin-polarised): 87 s on 4 vCPUs (Intel Xeon).", "Together these used 16 vCPU-minutes."]}}